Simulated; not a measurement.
{"formula": "Ti3AlC2", "space_group": "P6_3/mmc", "property": "optical response and colour of a metal", "method": {"name": "r²SCAN", "program": "dft", "known_error": "In our tests on 21 metals, its reflectance near 633 nm missed the measured one by 4 percentage points in the median, but by 19 to 28 in copper, TiN and AuAl₂, and in an earlier test by 38 in VN."}, "notes": ["The spectrum is that of independent particles, without local fields or spin–orbit coupling. The free electrons' damping isn't calculated, but taken as 0.1 eV. The transitions between bands are smeared by 0.1 eV, and their lifetimes, which would smooth peaks and dips, are left out.", "A reflectance is a flat surface's at normal incidence, and the colour is that of its mirror reflection in daylight. They and ε are means over polarisations. The film is free-standing and has that mean ε, and the sunlight is AM1.5G. The sphere is far smaller than the wavelength, and a value for a range is a mean over photon energy. The dip is the lowest clear local minimum from 390 to 750 nm, and its place is only rough.", "The lowest plasmon is taken as the first energy at which ε₁ rises through zero with an ε₂ under 2, or under 5 if that zero is sharp. The strongest peak of energy loss can lie far higher. Over 8 eV ε₁ often grazes zero, so the plasmon can be many eV wide, and another zero could have counted. Its energy hasn't been tested against measurement."], "values": {"unscreened_plasma_energy_of_free_electrons_eV": 3.32, "least_unscreened_plasma_energy_over_polarisations_eV": 1.69, "polarisation_of_plasmon_and_onset": "across c", "lowest_plasmon_eV": 12.75, "interband_onset_eV": null, "reflectance_percent": {"450 nm": 49, "550 nm": 45, "633 nm": 47, "650 nm": 47}, "permittivity_at_633_nm": {"ε1": 6.0, "ε2": 18}, "dip_in_reflectance": {"wavelength_nm": 540, "reflectance_percent": 45}, "interband_ε2": {"0.5 eV": 46, "0.75 eV": 30, "1 eV": 19, "1.25 eV": 21, "1.5 eV": 19, "2 eV": 17, "3 eV": 17, "5 eV": 11}, "colour_CIELAB": {"L*": 74, "a*": 2, "b*": -3, "C*": 3}, "sunlight_absorbed_by_an_opaque_piece_percent": 49, "daylight_through_a_10_nm_film_percent": 26, "width_of_hyperbolic_range_eV": 0.0, "absorption_of_a_small_sphere_in_water_um2_per_um3": {"400 to 700 nm": 12, "700 to 1350 nm": 6.1}, "mean_interband_ε2_from_800_to_2500_nm": 26}, "structure": {"cell": {"a": 3.069, "c": 18.631}, "sites": [["Ti", "2a", 0, 0, 0], ["Ti", "4f", "1/3", "2/3", 0.1271], ["Al", "2b", 0, 0, 0.25], ["C", "4f", "1/3", "2/3", 0.5694]], "relaxed_in": "r²SCAN", "starting_structure": "a calculated one from the Materials Project"}, "ground_state": {"method": "r²SCAN", "program": "dft", "energy_above_hull_meV_per_atom": 0, "magnetic_order": "none"}, "notes_on_the_results": {"notes": ["The DFT code found the electrons' ground state again for the spectrum, with its own PAW datasets, at the structure that an earlier build had relaxed. The spectrum's ε₁ includes, at each photon energy, the part from the empty bands above those that are summed, and from the atoms' cores where their datasets allow that.", "The free electrons' plasma energy is 3.32 eV (3.9 across c and 1.7 along c). The plasmon is given for light polarised across c, where the crystal conducts best. That polarisation's ε₁ first rises through zero at 1.07 eV, but with an ε₂ of 21 that is too damped to count as a plasmon. The lowest zero that is sharp, or has little loss, is the plasmon at 12.75 eV.", "For light polarised across c, the ε₂ of the transitions between bands is already over 1 at 0.3 eV, the lowest energy that is looked at, so no onset is given. A clear window, in which it stays under 1 just above the plasmon, is looked for only where the plasmon lies under 5 eV.", "At 633 nm, by axis, ε is 7.9 + 14i across c and 2.3 + 26i along c. Depending on the polarisation, it reflects 42% across c and 57% along c, a contrast of 14 points by the unrounded values.", "The absorption of a small sphere of it in water has no strong, clear peak between 0.5 and 5 eV, but rises to 43 μm² per μm³ by 5 eV. The sphere's plasmon needs ε₁ near −3.5 and a small ε₂.", "From 0.3 eV, the lowest energy that is looked at, to 1.07 eV, ε₁ is negative for one polarisation and positive for another, and that is the widest of several such stretches. But to count as hyperbolic it has to be larger in size than ε₂ in both, and no such range is 0.05 eV wide. Within that stretch it comes nearest at 0.50 eV, where ε is −36 + 63i across c and 22 + 38i along c.", "ε₁ only grazes zero at the plasmon of 12.75 eV, so a small change in ε₁ would remove that crossing. At energies just above the plasmon it stays under 0.02, and it turns negative again at 12.97 eV. Its widest positive stretch after that is from 20.22 eV to the spectrum's end, at 24.00 eV."]}, "run_times": {"this_property": ["r²SCAN single point with independent-particle optics (12 atoms, 588 k-points, 81 empty bands, k·p interpolation between the k-points): 1.8 min on 16 vCPUs (Intel Xeon)."]}}